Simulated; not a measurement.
{"formula": "SrIn8Bi6", "space_group": "R-3", "property": "orbital make-up of the electronic states", "method": {"name": "r²SCAN+rVV10, with Löwdin's projections of the states", "program": "our DFT code", "known_error": "In our tests on 61 crystals, our DFT code and VASP agreed within 0.05 eV on a centre and 1 point on a share nine times in ten, but another choice of orbitals often changes a share by 10 to 60% of itself, and typically moves a centre by 0.1 eV, or by 0.3 for an early metal's d and 0.7 for a metal's p."}, "notes": ["Our DFT code projects the states on free atoms' orbitals, made orthogonal by Löwdin's method, and our own script averages over energy, so counts and shares are approximate.", "A shell's centre is the mean energy of the middle 80% of its filled states, over all its element's atoms, and its marks are the means around their 10% and 90% points. Its count includes its share of the bonds, so a formally empty shell has one too.", "Energies are from the Fermi level, and states are counted down to −17 eV. A shell may have gaps between its marks, so its centre is a mean and needn't be a level. Weight in a distant band can pull a mark far out, and the centre too.", "Densities of states are of both spins, and are converged to about 5%, except beside narrow peaks and in dips. Those at the Fermi level are averaged over about 0.1 eV, so beside a steep edge they take in its tail.", "The rest of the states lies in shells that aren't named, such as most elements' outer s, or in no orbital, as between the atoms. Most metals' empty p shells aren't projected on, so their neighbours' counts and shares take in part of that weight.", "The empty d shell of Sr is projected on for the shares, and not for the counts.", "The d shell of Sr is wide enough to take in part of the neighbours' states, so its weight at the Fermi level can be too high.", "These states are calculated without spin–orbit coupling, which would split Bi 6p and In 5p."], "structure": {"cell": {"a": 8.843, "c": 21.691}, "sites": [["Sr", "3a", 0, 0, 0], ["In", "6c", 0, 0, 0.3364], ["In", "18f", 0.006, 0.3196, 0.1182], ["Bi", "18f", 0.0051, 0.3536, 0.9259]], "relaxed_in": "r²SCAN+rVV10", "starting_structure": "a calculated one from the Alexandria database"}, "values": {"filled_shells": {"In 5s": {"electrons_per_atom": 1.5, "centre_eV": -4.72, "lower_mark_eV": -7.6, "upper_mark_eV": -0.9}, "In 5p": {"electrons_per_atom": 1.6, "centre_eV": null, "lower_mark_eV": null, "upper_mark_eV": -0.8}, "Bi 6s": {"electrons_per_atom": 1.7, "centre_eV": -10.97, "lower_mark_eV": -11.9, "upper_mark_eV": -6.1}, "Bi 6p": {"electrons_per_atom": 3.4, "centre_eV": -2.85, "lower_mark_eV": -6.0, "upper_mark_eV": -1.0}}, "states_at_the_fermi_level_per_eV_per_atom": 0.44, "mean_states_per_eV_per_atom_in_ranges_from_the_fermi_level": {"−1.5 to 0 eV": 0.45, "−0.3 to 0 eV": 0.31, "0 to 0.3 eV": 0.37, "0 to 1.5 eV": 0.4}, "shares_at_the_fermi_level_percent": {"In 5p": 36, "Bi 6p": 27, "In 5s": 25, "Bi 6s": 5, "Sr 4d": 3, "the rest": 4}, "states_at_the_fermi_level_per_eV_per_atom_of_its_element": {"Sr 4d": 0.21, "In 5s": 0.21, "In 5p": 0.29, "Bi 6s": 0.058, "Bi 6p": 0.29}}, "ground_state": {"method": "r²SCAN+rVV10", "program": "our DFT code", "energy_above_hull_meV_per_atom": 64, "magnetic_order": "none"}, "notes_on_the_results": {"notes": ["Part of In 5p lies far down, among the s bands, which pull its lower mark down to −11.3 eV, and can pull its centre too, which comes out at −3.72 eV, so neither is given as a value.", "Within 1.5 eV of the Fermi level the density of states, per eV and atom and averaged over about 0.1 eV, is highest (0.79) at −1.45 eV. Within 1.5 eV of the Fermi level it is lowest (0.21) at −0.30 eV."]}, "run_times": {"this_property": ["Our DFT code, r²SCAN+rVV10 single point with density of states, 2 runs (15 atoms, 5×5×5 k-mesh, 9×9×9 k-mesh for the density of states): 39 to 61 s each on 16 vCPUs.", "Of these, the runs added for the analysis of the shells (methods run: r²SCAN+rVV10) used 16 vCPU-minutes.", "Of these, the runs added for the analysis of the Fermi level (methods run: r²SCAN+rVV10) used 10 vCPU-minutes.", "A calculation may also rest on runs that weren't added for it."]}}